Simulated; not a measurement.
{"series": "Core levels after adsorption of the compounds MCl4 on amorphous Al₂O₃ with 7.2 F per nm²", "what_changes": "the central atom M", "about": "These values are gathered from the members' own records, and the series may have further members that aren't given here. A pair of members is compared in the methods that have both. The methods disagree on it if two put it in opposite orders, each by more than any stated margin, and it's otherwise too close to tell if one is within that margin. Signs are counted likewise. A percentage is null where the mean size is within the margin. Agreement between methods doesn't show that they're right.", "quantities": [{"quantity": "shift of the named atom's line from the free molecule's, in eV", "methods_and_checks": ["Plane-wave PAW DFT in VASP 6.6.1, as the difference of total energies with and without a core hole, corrected on a surface for the hole's periodic images. Each functional takes the same structure, which r²SCAN+rVV10 in our DFT code relaxed, mostly from a learned potential's proposal. Each element's binding energies are tied to one measured line, so the functionals' agreement on their size shows little, and it's their changes between members that test them. The runs have a frozen core, and on our test molecules r²SCAN's 2p shifts of Al, Si, P and S were on average 6 to 7% larger than all-electron PySCF's, by up to 0.6 eV, and some metals' were off by as large a share or more. A small shift whose initial- and final-state parts nearly cancel can be off by a larger one. A member with unlike atoms of an element gives the sort that its note names. Unless the quantity names an element, that atom can be of another element from one member to the next, as the one that binds comes first. Outside metals each face has its own zero, its vacuum level, so a change of binding energy between faces includes that of their potentials, and spectra wouldn't show it as it stands. Members can differ in their site and coverage, and their own records have the known errors."], "members": [{"member": "TiCl4", "note": "2p3/2 of Ti in TiCl4, bonded to 4 Cl, and to O of the surface; counted from free TiCl4's Ti bonded to 4 Cl; its own record has a doubt; its sort is unchecked against measurements. Its energy was slow to settle, probably as electrons drifted into a level that the hole pulls down, so every functional's value may include some or all of that transfer.", "HSE06": -0.61, "PBEsol": -0.74}, {"member": "ZrCl4", "note": "3d5/2 of Zr in ZrCl4, bonded to 4 Cl, and to F and O of the surface; counted from free ZrCl4's Zr bonded to 4 Cl; its own record has a doubt; its sort is unchecked against measurements", "r²SCAN": -0.52, "HSE06": -0.48, "PBEsol": -0.59}, {"member": "HfCl4", "note": "4f7/2 of Hf in HfCl4, bonded to 4 Cl, and to F and O of the surface; counted from free HfCl4's Hf bonded to 4 Cl; its own record has a doubt; its sort is unchecked against measurements", "r²SCAN": -0.95, "HSE06": -0.94, "PBEsol": -1.02}]}, {"quantity": "Cl 2p3/2 binding energy from the clean face's vacuum level, in eV", "methods_and_checks": ["Plane-wave PAW DFT in VASP 6.6.1, as the difference of total energies with and without a core hole, corrected on a surface for the hole's periodic images. Each functional takes the same structure, which r²SCAN+rVV10 in our DFT code relaxed, mostly from a learned potential's proposal. Each element's binding energies are tied to one measured line, so the functionals' agreement on their size shows little, and it's their changes between members that test them. The runs have a frozen core, and on our test molecules r²SCAN's 2p shifts of Al, Si, P and S were on average 6 to 7% larger than all-electron PySCF's, by up to 0.6 eV, and some metals' were off by as large a share or more. A small shift whose initial- and final-state parts nearly cancel can be off by a larger one. A member with unlike atoms of an element gives the sort that its note names. Unless the quantity names an element, that atom can be of another element from one member to the next, as the one that binds comes first. Outside metals each face has its own zero, its vacuum level, so a change of binding energy between faces includes that of their potentials, and spectra wouldn't show it as it stands. Members can differ in their site and coverage, and their own records have the known errors."], "members": [{"member": "TiCl4", "note": "2p3/2 of Cl in TiCl4, bonded to Ti, and to Al of the surface; the mean of 1 at 205.11 and 1 at 206.06 in r²SCAN; its own record has a doubt; its sort is unchecked against measurements", "r²SCAN": 205.58, "HSE06": 205.62, "PBEsol": 205.53}, {"member": "ZrCl4", "note": "2p3/2 of Cl in ZrCl4, bonded to Zr, and to Al of the surface; its own record has a doubt; its sort is unchecked against measurements", "r²SCAN": 205.57, "HSE06": 205.62, "PBEsol": 205.55}, {"member": "HfCl4", "note": "2p3/2 of Cl in HfCl4, bonded to Hf; its own record has a doubt; its sort is unchecked against measurements", "r²SCAN": 204.59, "HSE06": 204.6, "PBEsol": 204.59}], "agreement": {"margin": 0.1, "all methods": {"on_each_member's_sign": {"agree": 3, "disagree": 0}, "on_each_pair's_order": {"agree": 2, "disagree": 0, "too_close_to_tell": 1}}, "HSE06 against r²SCAN": {"on_each_member's_sign": {"agree": 3, "disagree": 0}, "on_each_pair's_order": {"agree": 2, "disagree": 0, "too_close_to_tell": 1}, "mean_difference": 0.0333, "mean_absolute_difference_as_percent_of_the_mean_size": 0.0, "mean_absolute_difference_in_changes_between_members_as_percent_of_their_mean_size": 4.0}, "PBEsol against r²SCAN": {"on_each_member's_sign": {"agree": 3, "disagree": 0}, "on_each_pair's_order": {"agree": 2, "disagree": 0, "too_close_to_tell": 1}, "mean_difference": -0.0233, "mean_absolute_difference_as_percent_of_the_mean_size": 0.0, "mean_absolute_difference_in_changes_between_members_as_percent_of_their_mean_size": 5.1}}}, {"quantity": "shift from the substrate's own line, of a surface atom that the species has changed, in eV", "methods_and_checks": ["Plane-wave PAW DFT in VASP 6.6.1, as the difference of total energies with and without a core hole, corrected on a surface for the hole's periodic images. Each functional takes the same structure, which r²SCAN+rVV10 in our DFT code relaxed, mostly from a learned potential's proposal. Each element's binding energies are tied to one measured line, so the functionals' agreement on their size shows little, and it's their changes between members that test them. The runs have a frozen core, and on our test molecules r²SCAN's 2p shifts of Al, Si, P and S were on average 6 to 7% larger than all-electron PySCF's, by up to 0.6 eV, and some metals' were off by as large a share or more. A small shift whose initial- and final-state parts nearly cancel can be off by a larger one. A member with unlike atoms of an element gives the sort that its note names. Unless the quantity names an element, that atom can be of another element from one member to the next, as the one that binds comes first. Outside metals each face has its own zero, its vacuum level, so a change of binding energy between faces includes that of their potentials, and spectra wouldn't show it as it stands. Members can differ in their site and coverage, and their own records have the known errors."], "members": [{"member": "TiCl4", "note": "2p3/2 of surface Al bonded to 3 O and F, and to Cl of the species; its own record has a doubt; its sort is unchecked against measurements", "r²SCAN": -0.02, "HSE06": -0.03, "PBEsol": -0.07}, {"member": "ZrCl4", "note": "2p3/2 of surface Al bonded to 4 O and F, and to Cl of the species; its own record has a doubt; its sort is unchecked against measurements", "r²SCAN": 0.47, "HSE06": 0.44, "PBEsol": 0.37}, {"member": "HfCl4", "note": "1s of surface O bonded to 2 Al, and to Hf of the species; its own record has a doubt; its sort is unchecked against measurements", "r²SCAN": -0.18, "HSE06": -0.19, "PBEsol": -0.23}], "agreement": {"margin": 0.1, "all methods": {"on_each_member's_sign": {"agree": 2, "disagree": 0, "too_close_to_tell": 1}, "on_each_pair's_order": {"agree": 3, "disagree": 0}}, "HSE06 against r²SCAN": {"on_each_member's_sign": {"agree": 2, "disagree": 0, "too_close_to_tell": 1}, "on_each_pair's_order": {"agree": 3, "disagree": 0}, "mean_difference": -0.0167, "mean_absolute_difference_as_percent_of_the_mean_size": 7.5, "mean_absolute_difference_in_changes_between_members_as_percent_of_their_mean_size": 3.1}, "PBEsol against r²SCAN": {"on_each_member's_sign": {"agree": 2, "disagree": 0, "too_close_to_tell": 1}, "on_each_pair's_order": {"agree": 3, "disagree": 0}, "mean_difference": -0.0667, "mean_absolute_difference_as_percent_of_the_mean_size": 29.9, "mean_absolute_difference_in_changes_between_members_as_percent_of_their_mean_size": 7.7}}}]}